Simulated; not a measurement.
{"formula": "YCoSn3", "space_group": "Cmmm", "property": "Mössbauer parameters", "of": {"nucleus": "119Sn"}, "method": {"name": "r²SCAN", "program": "dft", "known_error": "In our tests its isomer shifts missed 27 measured ones by 0.12 mm/s on average, and its splittings were typically a quarter off, and too large for tin(II)."}, "notes": ["The parameters are for atoms at rest. Velocities are for the γ ray of 23.87 keV. The splitting has the sign of eQVzz, for the excited level's tabulated quadrupole moment Q of −132 mb (Stone, IAEA, INDC(NDS)-0833, 2021). A site's number counts its element's sites in the structure's order.", "The hyperfine field rests on the calculated magnetic order, leaves out its orbital and dipolar parts, and isn't given as a value. At Sb in Pd₂MnSb it was 15% too large (Phys. Rev. C 13, OSTI 7362589).", "The isomer shift is against CaSnO₃ or SnO₂, from the density at the nucleus by a straight line that is fitted to the measured shifts of 27 sites. How well it ranks similar crystals hasn't been tested.", "Spin–orbit coupling is left out, which can move the gradients at and beside Sn. In our tests it moved some heavy elements' by next to nothing, and Bi's in Bi₂Se₃ by over half.", "The gradients are those of the magnetic state, whose order, uneven filling of the orbitals or slight distortion can give a site a gradient or an asymmetry that the structure's symmetry forbids.", "The remaining notes are on the crystal's structure and ground state.", "r²SCAN puts the magnetic metals Cr, Fe and Co too low in energy beside many of their compounds, so one that has been made can seem unstable, most of all where that element is among its competing phases. r²SCAN puts grey tin, the reference for Sn, about 0.1 eV per atom too far below white tin, the metal (against the real difference in Mehl et al., arXiv:2010.07168). So a metal's formation energy can be about 0.1 eV too high for each Sn atom, as our fit to measured intermetallics also finds, with a wide scatter. That changes its energy above the hull only where elemental Sn is a competing phase."], "caution": "The crystal's structure or ground state is in some doubt; see the notes after the results.", "structure": {"cell": {"a": 4.441, "b": 23.696, "c": 4.384}, "sites": [["Y", "4i", 0, 0.1682, 0], ["Co", "4j", 0, 0.389, 0.5], ["Sn", "4i", 0, 0.4393, 0], ["Sn", "4j", 0, 0.0613, 0.5], ["Sn", "4j", 0, 0.2873, 0.5]], "relaxed_in": "r²SCAN", "starting_structure": "a calculated one from the Alexandria database"}, "values": {"sites": {"Sn1": {"isomer_shift_mm_per_s": 1.88, "quadrupole_splitting_mm_per_s": -1.69, "Vzz_1e21_V_per_m2": 20.1, "asymmetry": 0.27, "Vzz_axis": "along a", "contact_hyperfine_field_T": null}, "Sn2": {"isomer_shift_mm_per_s": 1.88, "quadrupole_splitting_mm_per_s": -1.51, "Vzz_1e21_V_per_m2": 17.9, "asymmetry": 0.36, "Vzz_axis": "along c", "contact_hyperfine_field_T": null}, "Sn3": {"isomer_shift_mm_per_s": 1.83, "quadrupole_splitting_mm_per_s": -0.86, "Vzz_1e21_V_per_m2": 9.95, "asymmetry": 0.48, "Vzz_axis": "along a", "contact_hyperfine_field_T": null}}, "mean_isomer_shift_mm_per_s": 1.87}, "ground_state": {"method": "r²SCAN", "program": "dft", "energy_above_hull_meV_per_atom": 61, "magnetic_order": "antiferromagnetic", "kind_of_order_is_decided_in_this_method": false}, "notes_on_the_results": {"notes": ["At Sn1 the calculation gives a contact hyperfine field of zero.", "At Sn2 the calculation gives a contact hyperfine field of size 4.9 T.", "At Sn3 the calculation gives a contact hyperfine field of size 1.1 T.", "By Löwdin's projections, Sn1's valence shell holds 1.39 s and 2.74 p electrons, of which the p orbital along the axis of Vzz holds 0.81 electrons, and the two across it 0.97 each on average; Sn2's valence shell holds 1.39 s and 2.75 p electrons, of which the p orbital along the axis of Vzz holds 0.82 electrons, and the two across it 0.97 each on average; Sn3's valence shell holds 1.36 s and 3.01 p electrons, of which the p orbital along the axis of Vzz holds 0.91 electrons, and the two across it 1.05 each on average. These counts move charge from anions to cations, so they compare only between sites with like neighbours, and to about 0.03 electron. In our tests an imbalance of under 0.2 electron followed the gradient poorly. In a few test crystals an s electron was worth about +3.6 mm/s of shift, and a p electron −0.4.", "The remaining notes are on the crystal's structure and ground state.", "The magnetic order is undecided, since the lowest states are too close to rank with confidence. DFT often gives a metal weak moments that the real one lacks, so this one's may not be real."]}, "run_times": {"this_property": ["r²SCAN single point with electric field gradients, 2 runs (20 atoms, spin-polarised): 86 s (240 k-points) and 88 s (400 k-points) on 16 vCPUs (Intel Xeon).", "r²SCAN single point (20 atoms, 240 k-points, spin-polarised): 2.0 min on 16 vCPUs (Intel Xeon).", "Together these used 79 vCPU-minutes."]}}